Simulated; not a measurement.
{"formula": "Ba2CeReO6", "space_group": "C2/m", "property": "effective masses", "method": {"name": "r²SCAN+U without spin–orbit coupling or phonons, as the bare bands' conductivity masses, averaged over each edge's carriers at 300 K", "program": "The DFT code and BoltzTraP2 26.3.1", "known_error": "We have no test on magnets or on bands as narrow as its electrons', whose masses depend strongly on the functional and the U, and whose real carriers often hop as small polarons."}, "notes": ["A carrier's mass is the harmonic mean over directions.", "The distance to the next band is the least at one k-point, among the states within 0.1 eV of the edge.", "The masses are averaged over magnetic domains.", "Spin–orbit coupling on its heavy atoms can change the masses markedly.", "The moments are held in their order, which a real crystal may have lost at 300 K. Another order, even of nearly the same energy, can halve or double a heavy mass.", "These masses can depend strongly on the U, and with the same U two codes differed by a quarter in one of our tests. Real carriers in such a crystal may hop as small polarons, which are left out.", "The remaining notes are on the crystal's structure and ground state.", "The ground state's two gaps alone don't show whether spin–orbit coupling has inverted the bands.", "The magnetic orders were compared without spin–orbit coupling, which is strong on Re, and can change which is lowest.", "r²SCAN+U can choose the wrong magnetic order, or give one to a crystal that really has none."], "caution": "Some of these results are doubtful; see the notes after them.", "structure": {"cell": {"a": 10.404, "b": 5.998, "c": 6.019, "beta": 125.4}, "sites": [["Ba", "4i", 0.2495, 0, 0.7501], ["Ce", "2a", 0, 0, 0], ["Re", "2d", 0, 0.5, 0.5], ["O", "4i", 0.2646, 0, 0.2952], ["O", "8j", 0.0156, 0.2641, 0.7508]], "relaxed_in": "r²SCAN+U (U = 1 eV on Ce)", "starting_structure": "a calculated one, made by putting other elements into a structure from the Materials Project or the Crystallography Open Database and relaxing it with the learned potential PET-OMat"}, "values": {"electron_mass_mₑ": 10, "electron_masses_by_direction_mₑ": {"normal to the bc plane": 6.8, "along c": 13, "along b": 13}, "electron_density_of_states_mass_mₑ": 9.8, "effective_density_of_conduction_states_at_300_K_per_cm3": 7.7e+20, "distance_to_the_next_conduction_band_of_its_spin_eV": 0.03, "hole_mass_mₑ": 0.98, "hole_masses_by_direction_mₑ": {"normal to the bc plane": 0.66, "along c": 1.3, "along b": 1.3}, "hole_density_of_states_mass_mₑ": 2.0, "effective_density_of_valence_states_at_300_K_per_cm3": 6.9e+19, "distance_to_the_next_valence_band_of_its_spin_eV": 0.47}, "ground_state": {"method": "r²SCAN+U", "program": "dft", "energy_above_hull_meV_per_atom": 10, "magnetic_order": "antiferromagnetic"}, "notes_on_the_results": {"notes": ["The gap of these bands, 0.33 eV, is well under HSE06's, 1.35, but HSE06 can overstate the gaps of such compounds, so either may be the nearer.", "The real crystal may be a metal, without these band edges.", "The conduction band may be cerium's 4f, which r²SCAN misplaces.", "The magnetic cell is twice as large as the crystal's primitive cell. That folds the bands, so the next band can be the same one, brought from another wavevector.", "The remaining notes are on the crystal's structure and ground state.", "The crystal has moments on Re, which has no U, and in our tests on such compounds the gap in r²SCAN+U was typically a third of HSE06's."]}, "run_times": {"this_property": ["r²SCAN+U single point with band energies, 5 runs (20 atoms, 120 k-points, spin-polarised): from 1.7 min (bands at 98 k-points) to 2.7 min (bands at 320 k-points) on 16 vCPUs (AMD EPYC), summing to 12 min.", "BoltzTraP2, band interpolation and Boltzmann transport (20 atoms, 24 bands, 629 irreducible k-points): 13 s on 4 vCPUs (AMD EPYC).", "Together these used 3.2 vCPU-hours."]}}